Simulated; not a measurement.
{"formula": "YScPt4Si2", "space_group": "Amm2", "property": "Bader charges", "method": {"name": "r²SCAN, with Bader's analysis of the density", "program": "our DFT code", "known_error": "In our tests on over 100 crystals, our DFT code's and VASP's mean charges of an element differed by 0.01 e in the median, and by about 0.3 e at most, in perchlorates, where our DFT code's match a calculation with all the electrons."}, "notes": ["Sites are numbered by element in the order of the structure's list, and are given only where an element's atoms differ by 0.05 e or more.", "A Bader charge is not an oxidation state: in a salt it's usually smaller, and in an alloy it also counts how the atoms share the space.", "Our own script averages the atoms' charges, and gives any maximum of the density on a bond between two like atoms of a non-metal or metalloid to those atoms.", "Electrons between the atoms, as in an electride, count as an atom's unless the density has a maximum there.", "The values leave out spin–orbit coupling."], "values": {"mean_charges_e": {"Y": 1.78, "Sc": 1.71, "Pt": -1.25, "Si": 0.76}, "charges_of_unlike_sites_e": {"Pt1": -1.28, "Pt2": -1.22, "Si1": 0.65, "Si2": 0.87}, "mean_basin_volumes_Å3": {"Y": 13.3, "Sc": 10.6, "Pt": 21.7, "Si": 11.0}}, "structure": {"cell": {"a": 7.007, "b": 3.807, "c": 9.96}, "sites": [["Y", "2a", 0, 0, 0], ["Sc", "2b", 0.5, 0, 0.1032], ["Pt", "4c", 0.2044, 0, 0.6951], ["Pt", "4c", 0.3022, 0, 0.4113], ["Si", "2a", 0, 0, 0.2828], ["Si", "2b", 0.5, 0, 0.8216]], "relaxed_in": "r²SCAN", "starting_structure": "a calculated one from the Open Quantum Materials Database"}, "ground_state": {"method": "r²SCAN", "program": "our DFT code", "energy_above_hull_meV_per_atom": 26, "magnetic_order": "none"}, "run_times": {"this_property": ["Our DFT code, r²SCAN single point with Bader charges (8 atoms, 750 k-points): 44 s on 4 vCPUs (AMD EPYC)."]}}